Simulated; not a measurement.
{"formula": "LaNiIr2", "space_group": "R-3m", "property": "electric field gradients and quadrupole couplings", "method": {"name": "r²SCAN", "program": "our DFT code", "known_error": "These runs use's own PAW data, which differ from the ground state's."}, "notes": ["The gradients are for atoms at rest. Vzz is the tensor's principal value of largest size. A coupling is the size of eQVzz/h, for the isotope's tabulated quadrupole moment Q (Stone, IAEA, INDC(NDS)-0833, 2021). A site's number counts its element's sites in the structure's order.", "Spin–orbit coupling is left out, which can move the gradients at and beside Ir. In our tests it moved some heavy elements' by next to nothing, and Bi's in Bi₂Se₃ by over half."], "caution": "Some of these results are doubtful; see the notes after them.", "values": {"sites": {"La1": {"Vzz_1e21_V_per_m2": 11.6, "asymmetry": 0.0, "isotope": "139La", "quadrupole_coupling_size_MHz": 57.7, "highest_NQR_line_MHz": 12.4}, "La2": {"Vzz_1e21_V_per_m2": -3.03, "asymmetry": 0.0, "isotope": "139La", "quadrupole_coupling_size_MHz": 15.1, "highest_NQR_line_MHz": 3.23}, "Ni1": {"Vzz_1e21_V_per_m2": -1.71, "asymmetry": 0.0, "isotope": "61Ni", "quadrupole_coupling_size_MHz": 6.7, "highest_NQR_line_MHz": 3.35}, "Ni2": {"Vzz_1e21_V_per_m2": 0.1, "asymmetry": 0.0, "isotope": "61Ni", "quadrupole_coupling_size_MHz": 0.405, "highest_NQR_line_MHz": 0.203}, "Ir": {"Vzz_1e21_V_per_m2": -25.5, "asymmetry": 0.08, "Vzz_axis": "at 45° to its shortest bond (to Ni)", "isotope": "191Ir", "quadrupole_coupling_size_MHz": 504, "highest_NQR_line_MHz": 252}}}, "structure": {"cell": {"a": 5.355, "c": 25.125}, "sites": [["La", "3a", 0, 0, 0], ["La", "6c", 0, 0, 0.1401], ["Ni", "3b", 0, 0, 0.5], ["Ni", "6c", 0, 0, 0.3326], ["Ir", "18h", 0.1663, 0.8337, 0.4128]], "relaxed_in": "r²SCAN", "starting_structure": "a calculated one from the Alexandria database"}, "ground_state": {"method": "r²SCAN", "program": "our DFT code", "energy_above_hull_meV_per_atom": 10, "magnetic_order": "none"}, "notes_on_the_results": {"notes": ["Among the atoms of Ir, Vzz lies along 3 different directions.", "By Löwdin's projections in our DFT code, Ir's d orbitals hold 8.00 electrons, and dxy + dx²−y² − (dxz + dyz)/2 − dz² is +0.24, with z along the axis of Vzz. These counts move charge from anions to cations, so they compare only between sites with like neighbours, and to about 0.03 electron. A positive imbalance makes Vzz more positive, but uneven p orbitals, which aren't counted, often outweigh it.", "The gradient at Ir is less sure than the known error says.", "The gradient at Ni1 and Ni2 is less sure than the known error says. In our repeats of gradients over 0.3 × 10²¹ V/m² that passed our other checks, our DFT code's and VASP's sizes differed by over a quarter at 17 of 48 sites of Ni, against 4% of the sites of most other elements.", "At La1, La2, Ni1 and Ni2, a coarser mesh of k-points may change the gradient by up to a quarter, or by 0.04 × 10²¹ V/m² where it is small."]}, "run_times": {"this_property": ["Our DFT code, r²SCAN single point with electric field gradients (12 atoms, 864 k-points): 1.8 min on 4 vCPUs (Intel Xeon).", "Our DFT code, r²SCAN single point with electric field gradients on a coarser k-mesh as a check (12 atoms, 500 k-points): 41 s on 4 vCPUs (Intel Xeon).", "Our DFT code, r²SCAN single point (12 atoms, 500 k-points): 42 s on 4 vCPUs (AMD EPYC).", "Together these used 13 vCPU-minutes."]}}